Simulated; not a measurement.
{"formula": "RbAgAl2Br8", "space_group": "P-3", "property": "effective masses", "method": {"name": "r²SCAN+rVV10 without spin–orbit coupling or phonons, as the bare bands' conductivity masses, averaged over each edge's carriers at 300 K", "program": "The DFT code and BoltzTraP2 26.3.1", "known_error": "We have no test on bands as narrow as its holes', whose masses depend strongly on the functional, and whose real carriers often hop as small polarons, while in our tests the electrons' masses of 12 semiconductors were 8% off HSE06's."}, "notes": ["A carrier's mass is the harmonic mean over directions.", "The distance to the next band is the least at one k-point, among the states within 0.1 eV of the edge.", "The remaining notes are on the crystal's structure and ground state.", "r²SCAN+rVV10 puts Cu's and Ag's filled d levels too high, so such a compound's gap is typically 1 to 2 eV too narrow, and can close."], "values": {"electron_mass_mₑ": 0.37, "electron_masses_by_direction_mₑ": {"in the ab plane": 0.37, "along c": 0.36}, "electron_density_of_states_mass_mₑ": 0.36, "effective_density_of_conduction_states_at_300_K_per_cm3": 5.4e+18, "conduction_bottom_at": "Γ", "distance_to_the_next_conduction_band_eV": 1.43, "hole_mass_mₑ": 4.2, "hole_masses_by_direction_mₑ": {"in the ab plane": 3.6, "along c": 6.7}, "hole_density_of_states_mass_mₑ": 9.0, "effective_density_of_valence_states_at_300_K_per_cm3": 6.7e+20, "valence_top_at": "M", "distance_to_the_next_valence_band_eV": 0.0}, "structure": {"cell": {"a": 6.674, "c": 9.623}, "sites": [["Rb", "1a", 0, 0, 0], ["Ag", "1b", 0, 0, 0.5], ["Al", "2d", "1/3", "2/3", 0.248], ["Br", "2d", "1/3", "2/3", 0.0085], ["Br", "6g", -0.0002, 0.3398, 0.3212]], "relaxed_in": "r²SCAN+rVV10", "starting_structure": "a calculated one from the Alexandria database"}, "ground_state": {"method": "r²SCAN+rVV10", "program": "dft", "energy_above_hull_meV_per_atom": 0, "magnetic_order": "none"}, "run_times": {"this_property": ["r²SCAN+rVV10 single point with band energies, 5 runs (12 atoms, 24 k-points): from 5 s (bands at 30 k-points) to 13 s (bands at 320 k-points) on 16 vCPUs (Intel Xeon), summing to 52 s.", "r²SCAN+rVV10 single point with band energies (12 atoms, 24 k-points, bands at 19 k-points): 14 s on 4 vCPUs (Intel Xeon).", "BoltzTraP2, band interpolation and Boltzmann transport (12 atoms, 3 bands, 441 irreducible k-points): 12 s on 4 vCPUs (AMD EPYC).", "Together these used 16 vCPU-minutes."]}}